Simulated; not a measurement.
{"formula": "Rb2(OH)Br", "space_group": "P2_1/m", "property": "band gap", "method": {"name": "HSE06, without phonons or spin–orbit coupling, but for the values that name the coupling", "program": "dft"}, "notes": ["Coordinates of k are in the reciprocal axes of the conventional cell."], "values": {"band_gap_eV": 5.05, "gap_type": "indirect, but nearly direct", "valence_top_at": "zone-boundary point k = (0.5, 0, 0)", "conduction_bottom_at": "Γ", "least_direct_gap_eV": 5.07, "least_direct_gap_at": "Γ", "band_gap_with_spin_orbit_eV": 5.05}, "structure": {"cell": {"a": 6.848, "b": 4.43, "c": 8.845, "beta": 108.38}, "sites": [["Rb", "2e", 0.207, 0.25, 0.3831], ["Rb", "2e", 0.2175, 0.25, 0.9643], ["O", "2e", 0.808, 0.25, 0.8291], ["H", "2e", 0.6595, 0.25, 0.7886], ["Br", "2e", 0.6764, 0.25, 0.3016]], "relaxed_in": "r²SCAN+rVV10", "starting_structure": "a calculated one from the Materials Project"}, "ground_state": {"method": "r²SCAN+rVV10", "program": "dft", "energy_above_hull_meV_per_atom": 9, "band_gap_eV": 4.03, "magnetic_order": "none"}, "notes_on_the_results": {"notes": ["Spin–orbit coupling doesn't change the gap in r²SCAN on this structure, and so is taken not to change HSE06's."], "on_the_method": {"known_error": "In our tests on crystals other than halides to which it gave 4 to 6 eV, HSE06 missed 14 measured band gaps by 0.4 eV on average, nearly always too narrow, and 28 edges of absorption by as much, either way."}}, "run_times": {"this_property": ["HSE06 single point with band energies (10 atoms, 30 k-points, bands at 7 k-points): 14 s on 16 vCPUs (AMD EPYC).", "r²SCAN single point, 2 runs (10 atoms): 7 s (36 k-points) and 13 s (144 k-points) on 4 vCPUs (AMD EPYC).", "r²SCAN single point with band energies (10 atoms, 36 k-points, bands at 96 k-points): 9 s on 16 vCPUs (AMD EPYC).", "r²SCAN single point with band energies (10 atoms, 36 k-points, bands at 37 k-points): 7 s on 4 vCPUs (AMD EPYC).", "r²SCAN+SOC single point with band energies (10 atoms, 36 k-points, with a search for the band edges over many further k-points): 8 s on 16 vCPUs (AMD EPYC).", "Together these used 10 vCPU-minutes.", "Of these, the runs added for a study of the band edges with spin–orbit coupling (methods run: r²SCAN, r²SCAN+SOC) used 6.3 vCPU-minutes.", "A calculation may also rest on runs that weren't added for it."]}}